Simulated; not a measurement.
{"title": "GaCH₃(g) + H* → GaH(CH₃)*, at a surface Si atom on H-covered Si(111)", "sort": "insertion in a surface bond", "process": "epitaxy on Si from the vapour, or its doping, pretreatment or contamination", "equation": "GaCH₃(g) + H* → GaH(CH₃)*", "surface": "H-covered Si(111): unreconstructed. Each dangling bond bears H. The site is a surface Si atom. In the equation, * marks a group on the surface.", "molecules": ["monomethylgallium"], "series": [{"series": "insertion in a surface bond, as the reaction changes (crystal: Si; face: (111); cover of the other sites: H; at a surface Si atom)", "what_changes": "the reaction", "here": "GaCH₃(g) + H* → GaH(CH₃)*"}, {"series": "insertion in a surface bond, as the face changes (reaction: GaCH₃(g) + H* → GaH(CH₃)*; crystal: Si; cover of the other sites: H; at a surface Si atom)", "what_changes": "the face", "here": "(111)"}, {"series": "insertion in a surface bond, as the crystal changes (reaction: GaCH₃(g) + H* → GaH(CH₃)*; face: (111); cover of the other sites: H)", "what_changes": "the crystal", "here": "Si, at a surface Si atom"}], "method": {"slab": "The slab has 8 atomic layers, and was built at the bulk's r²SCAN+rVV10 lattice constants. Its lowest two layers are held, as is the underside's ending of H. The top's reconstruction and cover were chosen, and weren't tested against others. For this record DFT relaxed all but the 27 held atoms of the slab's 90 (Si₇₂H₁₈), in a periodic cell of 11.53 by 11.53 Å at 120° (1.15 nm²) that is 30 Å high.", "dft": "Plane-wave PAW DFT in our DFT code, with a cutoff of 510 eV (around which the plane waves fade out), a 2×2 mesh of k-points shifted from Γ by 0.5 and 0.5 of a step, Gaussian smearing of 0.02 eV and a dipole correction. Each gas is one molecule in a box, at the same cutoff. Structures were converged on r²SCAN+rVV10's own forces, to 0.03 eV/Å unless a doubt says otherwise, by our optimiser, in which a learned potential only chooses the next point. Each energy is then a single point with a search for lower electronic states, magnetic ones included. The values in HSE06-D3(BJ), rev-vdW-DF2 and RPBE are such single points on r²SCAN+rVV10's structures, and not those methods' own minima or saddles. RPBE has no dispersion term, so can put a state that dispersion binds, as it does a large adsorbed molecule, far too high.", "search": "Paths were searched with the potential PET-MAD (PET-MAD-S 1.6, learned from r²SCAN without spin), with D3(BJ) added. From 1 choice of reacting atoms it relaxed 112 poses with the bonds half made, tried to climb from 16 of them to saddles, and drove the bonds from 10 other starts, and found 19 paths, repeats included. 4 of the lowest paths were then tried in DFT. The record gives one that runs downhill from the gas if there is one, and otherwise the lowest, preferring those without side reactions. Each saddle has a negative curvature in DFT, and was followed down on both sides. A lower path, or another reaction altogether, may exist. Any barrier between the gas and the path's start wasn't searched for in DFT.", "zero_point_terms": "They are harmonic, from the vibrations of 10 atoms at and around the reacting bonds, with all the others held. Each is for r²SCAN+rVV10's own states, and needn't suit a method whose value is between others.", "warnings": "The optimiser's points go through the program's interface for dynamics, which can warn of a trajectory's energy whenever the search jumps to an unrelated structure. A real change of electronic state at a given structure shows against its single point, and is then listed as a doubt."}, "known_errors": ["This sort of step hasn't been checked against measurements. Where 17 of our saddles' energies from the gas were set against experiments, mostly for small molecules on silicon and metals, r²SCAN+rVV10 was off by 0.38 eV on average (70% of their mean size), and too low in 16. On the same structures the error was 0.30 eV (55%) in rev-vdW-DF2, 0.28 eV (51%) in RPBE.", "In 94 random steps of this kind, a second search with two to four times the tries found a path more than 0.1 eV lower, or one with no barrier, in 6, where barriers averaged 1.0 eV. Six slower ones hadn't ended, and neither search can find a mechanism that wasn't among its routes.", "On our structures, mostly of non-metals, VASP's single points repeated 133 of r²SCAN+rVV10's barriers to 0.008 eV on average (1% of their mean size), and 159 reaction energies to 0.012 eV (1%). A finer k-mesh moved such values by under 0.01 eV on average (under 1%), and by 0.17 eV at most.", "Energies are electronic ones, extrapolated to no smearing, with no zero-point, thermal or entropy terms and no spin–orbit coupling. They hold for this slab and coverage, and the slab's size wasn't varied for this case."], "reacting_bonds": {"site_and_mechanism": "the Ga atom enters the Si–H bond", "bonds_to_form": ["Ga91–Si5", "Ga91–H89"], "bonds_to_break": ["Si5–H89"]}, "outcome": "One saddle was found on the path.", "values": [{"quantity": "barrier", "definition": "The energy of the saddle less that of the path's start.", "eV": {"r²SCAN+rVV10": 0.46, "HSE06-D3(BJ)": 0.61, "rev-vdW-DF2": 0.54, "RPBE": 0.5}, "agreement": "The slab's 3 methods with dispersion span 0.15 eV, or 33% of r²SCAN+rVV10's value.", "zero_point_term_to_add_eV": {"r²SCAN+rVV10": -0.02}}, {"quantity": "saddle's energy from the gas", "definition": "The energy of the saddle less that of the reactants apart. It's negative where the saddle lies below the gas's level.", "eV": {"r²SCAN+rVV10": 0.12, "HSE06-D3(BJ)": 0.15, "rev-vdW-DF2": 0.3, "RPBE": 0.76}, "agreement": "The slab's 3 methods with dispersion agree on the sign, and span 0.18 eV, or 150% of r²SCAN+rVV10's value. RPBE, without dispersion, has the same sign as r²SCAN+rVV10.", "zero_point_term_to_add_eV": {"r²SCAN+rVV10": 0.03}}, {"quantity": "reverse barrier", "definition": "The energy of the saddle less that of the path's end.", "eV": {"r²SCAN+rVV10": 1.44, "HSE06-D3(BJ)": 1.51, "rev-vdW-DF2": 1.32, "RPBE": 1.42}, "agreement": "The slab's 3 methods with dispersion span 0.19 eV, or 13% of r²SCAN+rVV10's value.", "zero_point_term_to_add_eV": {"r²SCAN+rVV10": -0.02}}, {"quantity": "largest rise", "definition": "Each method's own largest rise from one state to a later one, between the reactants and the products, among the states that it calculated. In r²SCAN+rVV10 it's from the path's start to the saddle.", "eV": {"r²SCAN+rVV10": 0.46, "HSE06-D3(BJ)": 0.61, "rev-vdW-DF2": 0.54, "RPBE": 0.76}, "agreement": "The slab's 3 methods with dispersion span 0.15 eV, or 33% of r²SCAN+rVV10's value.", "zero_point_term_to_add_eV": {"r²SCAN+rVV10": -0.02}}, {"quantity": "adsorption energy", "definition": "The energy of the path's start less that of the reactants apart. It's negative where the gas binds, before it reacts. Only places near the reacting sites were searched.", "eV": {"r²SCAN+rVV10": -0.34, "HSE06-D3(BJ)": -0.46, "rev-vdW-DF2": -0.24, "RPBE": 0.26}, "agreement": "The slab's 3 methods with dispersion agree on the sign, and span 0.22 eV, or 65% of r²SCAN+rVV10's value. RPBE, without dispersion, has the opposite sign to r²SCAN+rVV10.", "zero_point_term_to_add_eV": {"r²SCAN+rVV10": 0.05}}, {"quantity": "reaction energy", "definition": "The energy of the path's end less that of the reactants apart. It's negative where the step releases energy. The product is the minimum in which this path ends, and may not be the lowest.", "eV": {"r²SCAN+rVV10": -1.32, "HSE06-D3(BJ)": -1.36, "rev-vdW-DF2": -1.03, "RPBE": -0.66}, "agreement": "The slab's 3 methods with dispersion agree on the sign, and span 0.33 eV, or 25% of r²SCAN+rVV10's value. RPBE, without dispersion, has the same sign as r²SCAN+rVV10.", "zero_point_term_to_add_eV": {"r²SCAN+rVV10": 0.05}}], "rate_constants": {"about": "log₁₀ of rates in s⁻¹ over one saddle at one site, by harmonic transition-state theory. Each takes its method's energies, and r²SCAN+rVV10's quantum vibrations of the atoms that the zero-point terms cover, with those under 50 cm⁻¹ raised to that. The spread is that of the methods with dispersion. It isn't the whole error, since tunnelling, other paths, anharmonic motion and the other atoms' entropy are left out. None is given where a barrier is too low for the theory, or from a molecule that the method binds by under 3kT. They haven't been checked against measurements, and aren't rates of growth or etching.", "tables": [{"of": "From the gas over the saddle. It's for a free site and an ideal gas at 1 Torr, and holds while adsorbed molecules mostly desorb again. None is given where they would mostly fill the site.", "rates": [{"celsius": 400, "log10_per_second": {"r²SCAN+rVV10": 0.4, "HSE06-D3(BJ)": 0.2, "rev-vdW-DF2": -0.9, "RPBE": -4.4}, "spread_in_decades": 1.3}, {"celsius": 600, "log10_per_second": {"r²SCAN+rVV10": 0.8, "HSE06-D3(BJ)": 0.7, "rev-vdW-DF2": -0.2, "RPBE": -2.9}, "spread_in_decades": 1.0}, {"celsius": 800, "log10_per_second": {"r²SCAN+rVV10": 1.1, "HSE06-D3(BJ)": 1.0, "rev-vdW-DF2": 0.3, "RPBE": -1.9}, "spread_in_decades": 0.8}, {"celsius": 1000, "log10_per_second": {"r²SCAN+rVV10": 1.3, "HSE06-D3(BJ)": 1.2, "rev-vdW-DF2": 0.6, "RPBE": -1.2}, "spread_in_decades": 0.7}]}, {"of": "From the path's start over the saddle. The molecule can desorb instead, so this doesn't rank gases by how readily they react.", "rates": [{"celsius": 400, "log10_per_second": {"r²SCAN+rVV10": 8.8, "HSE06-D3(BJ)": 7.6, "rev-vdW-DF2": 8.2, "RPBE": null}, "spread_in_decades": 1.2}, {"celsius": 600, "log10_per_second": {"r²SCAN+rVV10": 9.5, "HSE06-D3(BJ)": 8.6, "rev-vdW-DF2": null, "RPBE": null}}, {"celsius": 800, "log10_per_second": {"r²SCAN+rVV10": 10.0, "HSE06-D3(BJ)": 9.3, "rev-vdW-DF2": null, "RPBE": null}}, {"celsius": 1000, "log10_per_second": {"r²SCAN+rVV10": null, "HSE06-D3(BJ)": 9.7, "rev-vdW-DF2": null, "RPBE": null}}]}, {"of": "Backwards from the path's end over the saddle.", "rates": [{"celsius": 400, "log10_per_second": {"r²SCAN+rVV10": 1.2, "HSE06-D3(BJ)": 0.7, "rev-vdW-DF2": 2.1, "RPBE": 1.3}, "spread_in_decades": 1.4}, {"celsius": 600, "log10_per_second": {"r²SCAN+rVV10": 3.6, "HSE06-D3(BJ)": 3.2, "rev-vdW-DF2": 4.3, "RPBE": 3.7}, "spread_in_decades": 1.1}, {"celsius": 800, "log10_per_second": {"r²SCAN+rVV10": 5.2, "HSE06-D3(BJ)": 4.8, "rev-vdW-DF2": 5.7, "RPBE": 5.2}, "spread_in_decades": 0.9}, {"celsius": 1000, "log10_per_second": {"r²SCAN+rVV10": 6.2, "HSE06-D3(BJ)": 5.9, "rev-vdW-DF2": 6.7, "RPBE": 6.3}, "spread_in_decades": 0.8}]}]}, "notes": ["HSE06-D3(BJ)'s values are less sure, since the program warned of the path's start (dispersion reference change)."], "states": {"about": "All of these are r²SCAN+rVV10's, unless a key names another method. An atom's number is its place in the cell, and a bonded neighbour is any atom within about 1.3 times the sum of the covalent radii, which at a saddle can be a mere contact. Energies count from the surface before the step, with any arriving gas far away. An imaginary wavenumber is from DFT's curvature along a direction that the optimiser's model gave, so its size is a lower limit. Stiff vibrations are the harmonic ones above 1300 cm⁻¹, of the atoms around the reacting bonds alone. Bader's charges are left out where their basins were doubtful, and on a slab with covalent bonds between like atoms, where their signs can mislead. Löwdin's are on another scale, and are too positive by the electrons that their orbitals miss, as their mean shows. A slab's gap and edges are those of the whole thin slab at its k-points, surface states and underside included, so they aren't the material's own. Those points omit Γ, so they can overstate even the slab's gap, and serve only to compare states. Where a molecule has no bound empty level, its LUMO is a state of its box. The dipole is the whole cell's, and is positive where its positive end is on top.", "in_order": [{"state": "the surface before the step", "is": "a minimum", "lengths_Å": {"Si5–H89": 1.5}, "stiff_vibrations_per_cm": [2144], "bonded_neighbours_Å": {"Si5": "H89 1.50, Si14 2.35, Si18 2.35, Si17 2.35", "H89": "Si5 1.50"}, "loewdin_charges_e": {"Si5": 0.15, "H89": -0.05, "mean of all atoms": 0.04}, "gap_eV": {"r²SCAN+rVV10": 1.26, "HSE06-D3(BJ)": 1.67}, "band_edges_from_the_vacuum_eV": {"r²SCAN+rVV10": {"highest_filled": -4.99, "lowest_empty": -3.74}, "HSE06-D3(BJ)": {"highest_filled": -5.22, "lowest_empty": -3.54}}, "dipole_e_Å": 0.0}, {"state": "the arriving gas", "is": "a molecule of GaCH₃", "stiff_vibrations_per_cm": [1423, 1423, 2990, 3071, 3072], "bonded_neighbours_Å": {"Ga91": "C92 2.02"}, "loewdin_charges_e": {"Ga91": 0.39, "mean of all atoms": 0.03}, "homo_lumo_gap_eV": {"r²SCAN+rVV10": 3.1, "HSE06-D3(BJ)": 3.63}}, {"state": "the path's start", "is": "a minimum", "energy_eV": -0.34, "lengths_Å": {"Ga91–Si5": 2.89, "Ga91–H89": 2.37, "Si5–H89": 1.51}, "stiff_vibrations_per_cm": [1433, 1434, 2040, 3013, 3101, 3104], "bonded_neighbours_Å": {"Si5": "H89 1.51, Si18 2.35, Si14 2.35, Si17 2.36, Ga91 2.89", "H89": "Si5 1.51", "Ga91": "C92 2.01, Si5 2.89, Si8 2.89"}, "loewdin_charges_e": {"Si5": 0.16, "H89": -0.04, "Ga91": 0.29, "mean of all atoms": 0.04}, "gap_eV": {"r²SCAN+rVV10": 1.13, "HSE06-D3(BJ)": 1.5}, "dipole_e_Å": 0.08, "other_bonds_since_the_reactants": "Si8–Ga91 formed"}, {"state": "the saddle", "is": "a saddle", "energy_eV": 0.12, "lengths_Å": {"Ga91–Si5": 2.34, "Ga91–H89": 1.83, "Si5–H89": 1.81}, "angles_deg": {"H89–Si5–Ga91": 50, "Si5–H89–Ga91": 80}, "imaginary_wavenumber_per_cm": 142, "stiff_vibrations_per_cm": [1439, 1446, 3037, 3124, 3147], "bonded_neighbours_Å": {"Si5": "H89 1.81, Ga91 2.34, Si17 2.36, Si14 2.36, Si18 2.39", "H89": "Si5 1.81, Ga91 1.83", "Ga91": "H89 1.83, C92 1.96, Si5 2.34"}, "loewdin_charges_e": {"Si5": 0.15, "H89": -0.1, "Ga91": 0.36, "mean of all atoms": 0.04}, "gap_eV": {"r²SCAN+rVV10": 1.19, "HSE06-D3(BJ)": 1.6}, "dipole_e_Å": 0.27}, {"state": "the path's end", "is": "a minimum", "energy_eV": -1.32, "lengths_Å": {"Ga91–Si5": 2.4, "Ga91–H89": 1.56, "Si5–H89": 3.41}, "stiff_vibrations_per_cm": [1438, 1446, 1936, 3027, 3099, 3135], "bonded_neighbours_Å": {"Si5": "Si14 2.35, Si18 2.35, Si17 2.36, Ga91 2.40", "H89": "Ga91 1.56", "Ga91": "H89 1.56, C92 1.95, Si5 2.40"}, "loewdin_charges_e": {"Si5": -0.05, "H89": -0.11, "Ga91": 0.53, "mean of all atoms": 0.04}, "gap_eV": {"r²SCAN+rVV10": 1.25, "HSE06-D3(BJ)": 1.67}, "dipole_e_Å": 0.09}]}, "structures": {"about": "Positions in Å of the reacting groups and the atoms that hold them, with the vacuum along +z. The slab is periodic in its plane, so two bonded atoms may be printed a cell apart. The minima and saddles are r²SCAN+rVV10's.", "the path's start": "Si5 1.93 5.51 17.67; Si8 -0.03 8.90 17.67; Si14 1.91 3.30 16.85; Si17 -0.01 6.65 16.96; Si18 3.85 6.66 16.95; H89 1.89 5.24 19.15; Ga91 1.48 7.50 19.71; C92 0.34 6.82 21.21; H93 0.93 6.18 21.87; H94 -0.06 7.65 21.79; H95 -0.50 6.23 20.83", "the saddle": "Si5 1.86 5.53 17.73; Si8 -0.02 8.88 17.66; Si14 1.91 3.31 16.91; Si17 -0.03 6.67 16.90; Si18 3.80 6.63 16.88; H89 0.80 4.83 19.01; Ga91 1.54 6.22 19.94; C92 0.42 6.11 21.54; H93 0.43 5.10 21.93; H94 0.76 6.81 22.30; H95 -0.61 6.36 21.25", "the path's end": "Si5 1.93 5.54 17.72; Si8 0.01 8.87 17.66; Si14 1.92 3.34 16.90; Si17 0.02 6.65 16.90; Si18 3.83 6.66 16.91; H89 1.07 4.23 20.75; Ga91 1.70 5.51 20.11; C92 2.18 7.02 21.24; H93 2.47 6.69 22.23; H94 2.98 7.63 20.80; H95 1.30 7.66 21.35"}, "run_times": ["relaxations with the learned potential PET-MAD and D3(BJ) (90 atoms): 19 s on 8 vCPUs (AMD EPYC).", "search for the step's paths with the learned potential PET-MAD and D3(BJ) (95 atoms): 2,951 s on 16 vCPUs (AMD EPYC).", "r²SCAN+rVV10 relaxation in our DFT code, with the learned potential PET-MAD choosing the steps, 3 runs (90 to 95 atoms): 34 to 248 s each on 16 vCPUs (AMD EPYC, Intel Xeon).", "r²SCAN+rVV10 single point in our DFT code, with a search for lower electronic states, 6 runs (90 to 95 atoms): 71 to 234 s each on 16 vCPUs (AMD EPYC, Intel Xeon, Intel Xeon 6975P-C).", "r²SCAN+rVV10 relaxation of a molecule in our DFT code, with the learned potential PET-MAD choosing the steps (5 atoms): 16 s on 8 vCPUs (AMD EPYC).", "r²SCAN+rVV10 single point of a molecule in our DFT code, with a search for lower electronic states (5 atoms): 24 s on 8 vCPUs (AMD EPYC).", "r²SCAN+rVV10 search for saddles and their ends in our DFT code, with the learned potential PET-MAD choosing the steps (95 atoms): 2,392 s on 16 vCPUs (Intel Xeon).", "rev-vdW-DF2 single point of a molecule in our DFT code, with a search for lower electronic states (5 atoms): 12 s on 8 vCPUs (AMD EPYC).", "RPBE single point of a molecule in our DFT code, with a search for lower electronic states (5 atoms): 10 s on 8 vCPUs (AMD EPYC).", "HSE06-D3(BJ) single point of a molecule in our DFT code, with a search for lower electronic states (5 atoms): 21 s on 8 vCPUs (AMD EPYC).", "rev-vdW-DF2 single point in our DFT code, with a search for lower electronic states (90 atoms): 37 s on 16 vCPUs (AMD EPYC).", "RPBE single point in our DFT code, with a search for lower electronic states (90 atoms): 28 s on 16 vCPUs (AMD EPYC).", "HSE06-D3(BJ) single point in our DFT code, with a search for lower electronic states (90 atoms): 21 s on one H200.", "rev-vdW-DF2 single points on 3 structures in our DFT code, with a search for lower electronic states (95 atoms): 217 s on 16 vCPUs (AMD EPYC).", "RPBE single points on 3 structures in our DFT code, with a search for lower electronic states (95 atoms): 234 s on 16 vCPUs (AMD EPYC).", "HSE06-D3(BJ) single points on 3 structures in our DFT code, with a search for lower electronic states (95 atoms): 59 s on one H100.", "r²SCAN+rVV10 force constants by finite differences in our DFT code, 4 runs (90 to 95 atoms): 163 to 1,025 s each on 16 vCPUs (AMD EPYC, Intel Xeon).", "r²SCAN+rVV10 force constants by finite differences in our DFT code (5 atoms): 164 s on 8 vCPUs (AMD EPYC 9755)."]}